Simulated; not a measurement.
{"formula": "Zr2ZnC", "space_group": "R-3m", "property": "relaxed structure and formation energy", "method": {"name": "r²SCAN", "program": "dft", "known_error": "On alloys and other crystals with few anions or none in our tests, it missed measured formation enthalpies by 0.05 eV per atom and volumes by 1.5% on average. Its competing phases and elements may have used any of our builds. Put on one zero, their energies agreed within 0.13 meV per atom in nine of ten, but about one magnetic run in fifty ended in another state."}, "notes": ["A learned potential took the relaxation's first steps, and DFT finished it. No distortion of lower symmetry was looked for, except any that an order of spins or orbitals brings, so the crystal may be unstable against one.", "The hull is built from a list of measured and predicted phases of these elements, in the same method. Most of those were relaxed by a learned potential and then loosely by DFT, which in a few left the potential's cell as it was.", "In our tests the cohesive energies of 22 transition metals missed by 0.4 eV per atom on average, and a compound carries its elements' errors in proportion.", "The states at the Fermi level are averaged over about 0.1 eV.", "The formation energy is relative to ω-Zr (lower in r²SCAN than its usual form), hcp Zn and graphite."], "structure": {"cell": {"a": 3.322, "c": 20.945}, "sites": [["Zr", "6c", 0, 0, 0.2278], ["Zn", "3a", 0, 0, 0], ["C", "3b", 0, 0, 0.5]], "relaxed_in": "r²SCAN", "before_relaxation": {"source": "a calculated one from the Alexandria database", "space_group": "R-3m", "cell": {"a": 3.332, "c": 21.199}, "sites": [["Zr", "6c", 0, 0, 0.227], ["Zn", "3a", 0, 0, 0], ["C", "3b", 0, 0, 0.5]]}}, "values": {"formation_energy_eV_per_atom": -0.642, "energy_above_hull_meV_per_atom": 57, "cohesive_energy_eV_per_atom": 5.76, "band_gap_eV": 0.0, "states_at_fermi_level_per_eV_per_atom": 0.32, "unenhanced_sommerfeld_coefficient_mJ_per_K2_per_mol_of_atoms": 0.75, "density_g_per_cm3": 6.46, "volume_Å3_per_atom": 16.69, "magnetic_order": "none", "dimensions_of_bonding": 3, "is_polar": false, "nearest_neighbours_Å": {"Zr–C": 2.31, "Zr–Zn": 2.93}, "neighbours": {"Zr": "3 C at 2.31 Å, 3 Zn at 2.93 Å and 9 Zr (3 at 3.20 and 6 at 3.32 Å)", "Zn": "6 Zr at 2.93 Å and 6 Zn at 3.32 Å [cuboctahedron]", "C": "6 Zr at 2.31 Å [CZr₆ octahedron]"}, "lowest_mixture_of_other_formulas": [{"formula": "Zr3Zn3C", "space_group": "Fd-3m", "share_of_atoms": 0.583, "formation_energy_eV_per_atom": -0.565, "structure_is_from": "the Materials Project"}, {"formula": "Zr3C2", "space_group": "Fddd", "share_of_atoms": 0.417, "formation_energy_eV_per_atom": -0.885, "structure_is_from": "OQMD"}], "energy_above_that_mixture_meV_per_atom": 57}, "notes_on_the_results": {"notes": ["Through its 3 C, Zr shares edges with 3 Zr, and corners with 9 Zr (Zr–C–Zr 92 to 180°). That count leaves out Zn.", "Another structure of this formula, one from Alexandria in space group Cmcm, lies 45 meV per atom below the crystal. That structure has a formation energy of −0.687 eV per atom and 16.3 Å³ per atom, and is listed with 8 atoms in its primitive cell. On its own mesh of k-points, that structure's gap is zero in r²SCAN.", "No lower state came from starting with parallel spins."]}, "run_times": {"relaxation_and_ground_state": ["The learned potential PET-MAD, first guess at the structure, which DFT may not use (4 atoms): 13 s on 4 vCPUs (AMD EPYC).", "r²SCAN single point, 4 runs (4 atoms): from 6 s (578 k-points, light settings) to 10 s (196 k-points, spin-polarised) on 4 vCPUs (Intel Xeon), summing to 32 s.", "r²SCAN relaxation (4 atoms, 722 k-points, 5 steps): 24 s on 4 vCPUs (Intel Xeon).", "r²SCAN relaxation (4 atoms, 3,200 k-points, 5 steps): 8 s on 16 vCPUs (Intel Xeon).", "r²SCAN single point with band energies (4 atoms, 722 k-points, bands at 319 k-points): 12 s on 4 vCPUs (Intel Xeon).", "Together these used 7.5 vCPU-minutes."]}}